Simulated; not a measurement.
{"material": "Fm-3m NdTe(100) on Fddd TiGe₂(111)", "family": "joints between two conductors", "design": {"substrate": "TiGe2", "film": "NdTe", "fit": 1}, "method": "One abrupt interface between two stoichiometric slabs in vacuum, at 0 K, with the film strained to the substrate. Indices are on the axes of each space group's standard setting. Each crystal was relaxed beforehand in r²SCAN+rVV10 in VASP. The learned potential PET-MAD ranked its faces and endings, and with D3 chose the arrangement, and but for magnetic metals and some other magnets set the film's thinning and inner displacements and each slab's far face, which DFT holds as they are. r²SCAN+rVV10 in our DFT code (PAW, 480 eV, dipole correction) relaxed up to 6 Å on each side of the interface, and the same atoms of each slab alone, for up to three pairs of endings. The values are those of the pair with the highest work of separation less the cost of its two cuts, which is the potential's less what the bare slabs gain in DFT.", "check_against_measurements": {"summary": "The works were compared with published values for 30 pairs. The 6 pairs of solid elements, whose values rest on estimated surface energies, were 0.27 J/m² off (root mean square), but the 24 of a metal on a carbide, nitride or boride, mostly measured as liquid drops and then raised by 28% (the median by which the solid metals' calculated surface energies exceed their liquids' measured surface tensions), were 1.3 J/m² too high on average, and their differences hardly beat predicting none (1.15 against 1.26 J/m²). The work functions of 41 faces, nearly all of elements, were 0.31 eV off, and 0.11 eV too low on average. Works between other compounds, and the distance, are unchecked. About a fifth of the library was added after this comparison: most of its magnets, ordered alloys and semimetals, every crystal of over 24 atoms, and those with Pr, Nd or a noble gas.", "properties": {"work of separation": {"bar": "missed, with an error in a change of 1.18 J/m², against a bar of 0.45 and 1.44 for predicting no change", "least_change_taken_as_resolved": "1.45 J/m²"}, "contact potential": {"bar": "missed, with an error in a change of 0.41 eV, against a bar of 0.30 and 0.82 for predicting no change", "least_change_taken_as_resolved": "0.45 eV"}}}, "warnings": ["The 4f electrons of Nd are held in the core, as for a trivalent atom, by pslibrary's PAW files with an added f projector that was set by agreement with VASP.", "Nothing tests how far the two crystals would react in time, or whether this interface could be grown. Other faces, endings or oxygen contents can give very different values."], "caution": "Some of these results are doubtful; see the notes after them.", "substrate": {"formula": "TiGe2", "space_group": "Fddd", "lattice_lengths_A": [5.016, 8.589, 8.74], "face": "(111)", "cells_in_the_ending": 1, "outer_planes_before_relaxing": "Ge, Ge at 1.0 Å, Ti at 1.3 Å, Ti at 2.3 Å", "on_the_relaxed_bare_face": "each element's outermost atom lies at a depth of 0.0 Å for Ge and 1.1 Å for Ti", "bare_work_function_eV": 4.46}, "film": {"formula": "NdTe", "space_group": "Fm-3m", "lattice_lengths_A": [6.339, 6.339, 6.339], "face": "(100)", "cells_in_the_ending": 1, "outer_planes_before_relaxing": "NdTe, NdTe at 3.2 Å", "on_the_relaxed_bare_face": "each element's outermost atom lies at a depth of 0.0 Å for Te and 0.5 Å for Nd", "note": "The lattice lengths are the unstrained crystal's, and the bare levels the strained film's.", "bare_work_function_eV": 2.98}, "fit": "7 cells of NdTe(100) on 6 of TiGe₂(111), with [01-3] along [10-1], in 145.5 Å² and 164 atoms; the film is strained by +4.6% and −1.1% in the plane and −0.2% along its normal", "values": {"work_of_separation_J_per_m2": 1.3, "shortest_distance_across_A": 2.85, "contact_potential_eV": -1.49}, "standard_errors": {}, "definitions": {"work_of_separation_J_per_m2": "The energy to part the interface into two relaxed slabs, with the film still strained.", "shortest_distance_across_A": "The shortest distance between an atom of the substrate and one of the film.", "contact_potential_eV": "The film's work function less the substrate's, on the bare faces that join."}, "search": ["the learned potential PET-MAD, with D3's dispersion, relaxed 32 placings, and has a work of separation of 1.34 J/m² for this one", "TiGe₂ ends, before relaxing and in one cell of its face, in Ge, Ge at 1.0 Å, Ti at 1.3 Å, Ti at 2.3 Å", "NdTe ends, before relaxing and in one cell of its face, in NdTe, NdTe at 3.2 Å", "the potential has no spin, and was given La in place of Nd"], "other_endings": [], "bonding": "shortest distance across 2.85 Å (Nd–Ge, the film's atom first); contacts within 1.17 times their covalent radii and 0.7 Å of both atoms' shortest: Nd–Ge 11.7 per nm² at 2.85–3.50 Å, Nd–Ti 0.7 per nm² at 3.64 Å", "structure": {"cell_A": [[2.529, 9.754, 0.0], [-13.654, 4.877, 0.0], [0.0, 0.0, 38.4]], "symbols": "Ge Ge Ti Ti Ge Ge Ge Ge Ti Ti Ge Ge Ge Ge Ti Ti Ge Ge Ge Ge Ti Ti Ge Ge Ge Ge Ti Ti Ge Ge Ge Ge Ti Ti Ge Ge Ge Ge Ti Ti Ge Ge Ge Ge Ti Ti Ge Ge Ge Ge Ti Ti Ge Ge Ge Ge Ti Ti Ge Ge Ge Ge Ti Ti Ge Ge Ge Ge Ti Ti Ge Ge Ge Ge Ti Ti Ge Ge Ge Ge Ti Ti Ge Ge Ge Ge Ti Ti Ge Ge Ge Ge Ti Ti Ge Ge Ge Ge Ti Ti Ge Ge Ge Ge Ti Ti Ge Ge Nd Te Nd Te Nd Te Nd Te Nd Te Nd Te Nd Te Nd Te Nd Te Nd Te Nd Te Nd Te Nd Te Nd Te Nd Te Nd Te Nd Te Nd Te Nd Te Nd Te Nd Te Nd Te Nd Te Nd Te Nd Te Nd Te Nd Te Nd Te", "substrate_atoms": 108, "positions_from_the_learned_potential_A": [[-7.38, 7.51, 7.39], [-5.95, 5.35, 8.03], [-4.84, 7.7, 8.46], [-7.29, 9.71, 9.34], [-7.3, 7.08, 9.84], [-4.84, 9.08, 10.64], [-4.82, 6.47, 10.99], [-7.33, 8.44, 12.01], [-7.34, 5.82, 12.29], [-4.89, 7.76, 13.27], [-4.96, 5.19, 13.69], [-7.41, 7.06, 14.56], [-6.11, 9.27, 15.04], [-4.85, 6.42, 16.23], [-3.66, 8.73, 16.18], [-7.47, 5.91, 17.04], [-6.26, 8.16, 17.72], [-5.9, 4.44, 18.4], [-6.12, 12.39, 7.39], [-4.68, 10.23, 8.03], [-6.1, 2.83, 8.46], [-8.55, 4.83, 9.34], [-6.03, 11.96, 9.84], [-6.1, 4.21, 10.64], [-3.55, 11.34, 10.99], [-8.59, 3.56, 12.01], [-6.08, 10.7, 12.29], [-6.14, 2.88, 13.27], [-3.7, 10.03, 13.52], [-6.19, 11.94, 14.62], [-7.37, 4.41, 14.99], [-3.71, 11.33, 15.68], [-4.85, 3.79, 16.17], [-6.13, 10.81, 17.13], [-8.43, 3.6, 18.26], [-3.58, 11.5, 18.07], [-2.41, 7.51, 7.39], [-0.98, 5.35, 8.03], [0.14, 7.7, 8.46], [-2.32, 9.71, 9.34], [-2.32, 7.08, 9.84], [0.13, 9.08, 10.64], [0.16, 6.47, 10.99], [-2.36, 8.44, 12.01], [-2.37, 5.82, 12.29], [0.09, 7.76, 13.25], [0.06, 5.2, 13.61], [-2.53, 7.07, 14.56], [-1.14, 9.25, 14.95], [-0.02, 6.55, 15.87], [1.3, 8.75, 16.24], [-2.32, 5.74, 17.1], [-1.54, 8.11, 17.78], [0.23, 5.45, 18.17], [-3.68, 2.63, 7.39], [0.29, 10.23, 8.03], [-1.13, 2.83, 8.46], [-3.58, 4.83, 9.34], [-3.59, 2.21, 9.84], [-1.13, 4.21, 10.64], [-1.11, 1.59, 10.99], [-3.62, 3.56, 12.01], [-1.1, 10.7, 12.29], [-1.15, 2.88, 13.25], [1.3, 10.03, 13.56], [-3.71, 2.13, 14.55], [-2.47, 4.46, 14.85], [-1.18, 1.56, 15.78], [-0.06, 3.87, 16.02], [-1.19, 10.59, 17.06], [-2.49, 3.21, 17.4], [-1.28, 0.96, 18.24], [-12.36, 7.51, 7.39], [-10.92, 5.35, 8.03], [-9.81, 7.7, 8.46], [-12.26, 9.71, 9.34], [-12.27, 7.08, 9.84], [-9.81, 9.08, 10.64], [-9.79, 6.47, 10.99], [-12.3, 8.44, 12.01], [-12.31, 5.82, 12.29], [-9.84, 7.77, 13.27], [-9.9, 5.18, 13.58], [-12.4, 7.05, 14.55], [-11.12, 9.33, 14.94], [-9.94, 6.53, 15.78], [-8.62, 8.74, 16.19], [-12.39, 5.82, 17.13], [-11.6, 8.24, 17.5], [-9.85, 5.96, 18.24], [-11.09, 12.39, 7.39], [-9.66, 10.23, 8.03], [-8.54, 12.58, 8.46], [-11.0, 14.58, 9.34], [-11.0, 11.96, 9.84], [-11.08, 4.21, 10.64], [-8.52, 11.34, 10.99], [-11.04, 13.32, 12.01], [-11.05, 10.7, 12.29], [-8.58, 12.64, 13.28], [-8.62, 10.06, 13.66], [-11.16, 11.95, 14.59], [-9.85, 14.17, 14.98], [-8.68, 11.42, 15.99], [-9.95, 3.94, 16.18], [-11.1, 10.74, 17.09], [-10.03, 13.06, 17.75], [-8.46, 10.23, 18.31], [-0.4, 3.3, 30.58], [-0.14, 0.17, 31.01], [-0.14, 0.17, 27.66], [-0.39, 3.3, 27.51], [-0.38, 3.31, 24.33], [-0.14, 0.17, 24.27], [-0.09, 0.17, 20.82], [-0.33, 3.36, 21.14], [-3.94, 6.09, 30.58], [-3.68, 2.95, 31.01], [-3.68, 2.95, 27.66], [-3.93, 6.09, 27.51], [-3.92, 6.08, 24.33], [-3.66, 2.96, 24.31], [-3.82, 2.96, 20.1], [-3.91, 6.1, 21.09], [-0.9, 9.57, 30.58], [-0.65, 6.44, 31.01], [-0.64, 6.44, 27.66], [-0.89, 9.57, 27.51], [-0.9, 9.58, 24.38], [-0.64, 6.45, 24.26], [-0.69, 6.56, 20.74], [-0.91, 9.69, 21.23], [-7.48, 8.88, 30.58], [-7.22, 5.74, 31.01], [-7.22, 5.74, 27.66], [-7.47, 8.88, 27.51], [-7.46, 8.87, 24.35], [-7.2, 5.73, 24.25], [-7.34, 5.64, 20.65], [-7.37, 8.85, 21.18], [-6.97, 2.61, 30.58], [-4.19, 9.22, 31.01], [-4.18, 9.22, 27.66], [-6.96, 2.61, 27.51], [-6.95, 2.58, 24.39], [-4.18, 9.2, 24.35], [-4.09, 9.16, 19.91], [-4.43, 12.16, 21.33], [-11.02, 11.66, 30.58], [-10.76, 8.53, 31.01], [-10.76, 8.53, 27.66], [-11.01, 11.66, 27.51], [-11.0, 11.66, 24.39], [-10.74, 8.53, 24.28], [-10.57, 8.56, 20.25], [-11.01, 11.63, 21.23], [-10.51, 5.39, 30.58], [-7.73, 12.01, 31.01], [-7.72, 12.01, 27.66], [-10.5, 5.39, 27.51], [-10.5, 5.39, 24.43], [-7.72, 12.0, 24.26], [-7.69, 12.08, 20.47], [-10.58, 5.43, 21.32]], "relaxed_positions_A": [[-7.38, 7.51, 7.39], [-5.95, 5.35, 8.03], [-4.84, 7.7, 8.46], [-7.29, 9.71, 9.34], [-7.3, 7.08, 9.84], [-4.84, 9.08, 10.64], [-4.82, 6.47, 10.99], [-7.33, 8.44, 12.01], [-7.34, 5.82, 12.29], [-4.88, 7.79, 13.27], [-4.95, 5.21, 13.7], [-7.39, 7.1, 14.56], [-6.13, 9.32, 15.01], [-4.87, 6.46, 16.16], [-3.66, 8.74, 16.15], [-7.45, 5.96, 17.06], [-6.23, 8.22, 17.67], [-5.89, 4.48, 18.44], [-6.12, 12.39, 7.39], [-4.68, 10.23, 8.03], [-6.1, 2.83, 8.46], [-8.55, 4.83, 9.34], [-6.03, 11.96, 9.84], [-6.1, 4.21, 10.64], [-3.55, 11.34, 10.99], [-8.59, 3.56, 12.01], [-6.08, 10.7, 12.29], [-6.16, 2.91, 13.27], [-3.65, 10.04, 13.54], [-6.18, 12.0, 14.61], [-7.38, 4.47, 15.0], [-3.71, 11.36, 15.69], [-4.86, 3.86, 16.17], [-6.11, 10.86, 17.1], [-8.41, 3.6, 18.3], [-3.54, 11.59, 18.08], [-2.41, 7.51, 7.39], [-0.98, 5.35, 8.03], [0.14, 7.7, 8.46], [-2.32, 9.71, 9.34], [-2.32, 7.08, 9.84], [0.13, 9.08, 10.64], [0.16, 6.47, 10.99], [-2.36, 8.44, 12.01], [-2.37, 5.82, 12.29], [0.09, 7.78, 13.25], [0.07, 5.2, 13.61], [-2.48, 7.08, 14.56], [-1.16, 9.3, 14.92], [-0.03, 6.58, 15.88], [1.28, 8.77, 16.22], [-2.35, 5.74, 17.08], [-1.57, 8.14, 17.82], [0.22, 5.43, 18.15], [-3.68, 2.63, 7.39], [0.29, 10.23, 8.03], [-1.13, 2.83, 8.46], [-3.58, 4.83, 9.34], [-3.59, 2.21, 9.84], [-1.13, 4.21, 10.64], [-1.11, 1.59, 10.99], [-3.62, 3.56, 12.01], [-1.1, 10.7, 12.29], [-1.17, 2.91, 13.24], [1.32, 10.04, 13.58], [-3.69, 2.17, 14.55], [-2.48, 4.48, 14.84], [-1.18, 1.6, 15.81], [-0.08, 3.88, 16.03], [-1.16, 10.61, 17.05], [-2.48, 3.22, 17.44], [-1.26, 0.9, 18.24], [-12.36, 7.51, 7.39], [-10.92, 5.35, 8.03], [-9.81, 7.7, 8.46], [-12.26, 9.71, 9.34], [-12.27, 7.08, 9.84], [-9.81, 9.08, 10.64], [-9.79, 6.47, 10.99], [-12.3, 8.44, 12.01], [-12.31, 5.82, 12.29], [-9.85, 7.8, 13.27], [-9.87, 5.2, 13.62], [-12.38, 7.1, 14.54], [-11.13, 9.37, 14.93], [-9.95, 6.59, 15.82], [-8.62, 8.79, 16.18], [-12.36, 5.84, 17.11], [-11.6, 8.27, 17.53], [-9.84, 5.89, 18.27], [-11.09, 12.39, 7.39], [-9.66, 10.23, 8.03], [-8.54, 12.58, 8.46], [-11.0, 14.58, 9.34], [-11.0, 11.96, 9.84], [-11.08, 4.21, 10.64], [-8.52, 11.34, 10.99], [-11.04, 13.32, 12.01], [-11.05, 10.7, 12.29], [-8.59, 12.68, 13.26], [-8.61, 10.09, 13.67], [-11.12, 11.99, 14.58], [-9.85, 14.23, 14.96], [-8.66, 11.47, 15.99], [-9.95, 3.97, 16.18], [-11.1, 10.78, 17.09], [-10.0, 13.05, 17.77], [-8.4, 10.25, 18.32], [-0.37, 3.3, 30.46], [-0.11, 0.16, 30.89], [-0.11, 0.16, 27.54], [-0.36, 3.3, 27.39], [-0.34, 3.32, 24.22], [-0.11, 0.17, 24.21], [-0.03, 0.17, 20.75], [-0.28, 3.37, 21.09], [-3.91, 6.08, 30.46], [-3.65, 2.95, 30.89], [-3.65, 2.95, 27.54], [-3.9, 6.08, 27.39], [-3.87, 6.09, 24.24], [-3.63, 2.97, 24.24], [-3.85, 2.98, 20.06], [-3.87, 6.11, 21.04], [-0.87, 9.57, 30.46], [-0.62, 6.43, 30.89], [-0.61, 6.43, 27.54], [-0.86, 9.57, 27.39], [-0.89, 9.59, 24.3], [-0.61, 6.46, 24.19], [-0.66, 6.59, 20.62], [-0.85, 9.7, 21.21], [-7.45, 8.87, 30.46], [-7.19, 5.74, 30.89], [-7.19, 5.73, 27.54], [-7.44, 8.87, 27.39], [-7.43, 8.86, 24.27], [-7.17, 5.72, 24.2], [-7.32, 5.52, 20.67], [-7.28, 8.79, 21.16], [-6.94, 2.6, 30.46], [-4.16, 9.22, 30.89], [-4.15, 9.22, 27.54], [-6.93, 2.6, 27.39], [-6.91, 2.58, 24.34], [-4.16, 9.2, 24.3], [-4.0, 9.15, 19.75], [-4.4, 12.05, 21.34], [-10.99, 11.66, 30.46], [-10.73, 8.52, 30.89], [-10.73, 8.52, 27.54], [-10.98, 11.66, 27.39], [-10.98, 11.65, 24.3], [-10.71, 8.52, 24.23], [-10.38, 8.54, 20.15], [-10.97, 11.62, 21.18], [-10.48, 5.39, 30.46], [-7.7, 12.01, 30.89], [-7.69, 12.01, 27.54], [-10.47, 5.39, 27.39], [-10.47, 5.39, 24.36], [-7.69, 12.0, 24.21], [-7.61, 12.04, 20.46], [-10.53, 5.42, 21.29]], "largest_force_eV_per_A": 0.075}, "notes_on_the_results": {"warnings": ["The joined cell has rearranged, moving an atom of Ge in TiGe₂ by 1.6 Å and an atom of Nd in NdTe by 1.3 Å, and another search could end elsewhere."]}, "run_times": ["structure search with the learned potential PET-MAD and D3 (164 atoms): 201 s on 16 vCPUs (Intel Xeon).", "r²SCAN+rVV10 relaxation of a slab in our DFT code, 3 runs (56 to 164 atoms): 45 to 447 s each on 16 vCPUs (AMD EPYC).", "r²SCAN+rVV10 single point of a slab in our DFT code, 3 runs (56 to 164 atoms): 29 to 534 s each on 16 vCPUs (AMD EPYC, Intel Xeon)."]}